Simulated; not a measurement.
{"formula": "CdTe", "space_group": "P6_3mc", "property": "point defect", "of": {"defect": "Cr on Cd's site"}, "method": {"name": "r²SCAN+rVV10 supercell at one k-point, searched from several starting structures in PBEsol, corrected for its size, and set against HSE06's band edges", "program": "VASP 6.6.1, with our DFT code for the band edges and the permittivity, and pydefect 0.10.1 for the correction", "known_error": "Twenty-nine levels of Ti to Cu, nearly all in tetrahedral semiconductors, were 0.2 eV from measured ones on average, but both in gaps of over 3.5 eV were 0.8 too high; formation energies were 0.5 eV off for Schottky and Frenkel pairs, nearly all in halides, and a like calculation of neutral oxygen vacancies was 0.8 eV off."}, "notes": ["Charges from +4 to −2 were calculated, in a supercell of 48 atoms whose images lie 11.9 Å apart. There, at one mean-value k-point, away from Γ, VASP relaxed 37 defect structures with PBEsol, and then, with r²SCAN+rVV10, the best at each charge that the defect held. A relaxation stops, often at its first step in the second functional, once it is predicted to gain under 4 meV more in the first or 8 meV in the second, and that gain is counted. One that runs out of steps may have up to 50 meV left. The size correction (after Kumagai and Oba) uses a static permittivity of 10.0 to 10.4 by axis.", "Where Cr has a partly filled d or f shell, its levels are less sure, since r²SCAN misplaces such a shell.", "The remaining notes are on the crystal's structure and ground state.", "The gap in r²SCAN+rVV10 is typically 20 to 30% too narrow, by our tests.", "With spin–orbit coupling a gap in r²SCAN+rVV10 is usually too narrow, so it needn't be nearer the real one than the gap without."], "caution": "Some of these results are doubtful; see the notes after them.", "values": {"host_band_gap_eV": 1.61, "stable_charges": [1, 0, -1], "transition_levels": [{"charges": "+1/0", "above_valence_band_eV": 0.34, "below_conduction_band_eV": 1.27}, {"charges": "0/-1", "above_valence_band_eV": 1.27, "below_conduction_band_eV": 0.34}], "formation_energy_with_fermi_level_at_valence_band_top_eV": {"+2": 0.73, "+1": 0.52, "0": 0.87, "-1": 2.14}, "formation_energy_with_fermi_level_in_mid_gap_eV": 0.87, "growth_for_these_energies": {"favours_the_defect": "most", "chemical_potentials_from_elements_at_0_K_eV": {"Cr": 0.0, "Cd": -0.23}, "in_equilibrium_with": ["elemental Cr", "solid Cr₃Te₄ from the Materials Project"]}, "unpaired_electrons": {"+1": 3, "0": 4, "-1": 5}, "capture_of_a_carrier": {"charge_before": 1, "captures": "electron", "zero_phonon_line_eV": 1.27, "relaxation_energy_eV": 0.16, "mean_phonon_energy_meV": 15, "huang_rhys_factor": 10.5, "classical_barrier_to_nonradiative_capture_eV": 1.91, "emission_peak_if_radiative_eV": 1.11, "emission_width_at_300_K_eV": 0.22}}, "measured": ["Measured on CdTe (F-43m): defect level above the valence band 1.3 eV (for Cr, single acceptor (0/-))."], "structure": {"cell": {"a": 4.605, "c": 7.55}, "sites": [["Cd", "2b", "1/3", "2/3", 0], ["Te", "2b", "1/3", "2/3", 0.3742]], "relaxed_in": "r²SCAN+rVV10", "starting_structure": "a calculated one from the Materials Project"}, "ground_state": {"method": "r²SCAN+rVV10", "program": "our DFT code", "energy_above_hull_meV_per_atom": 0, "magnetic_order": "none"}, "notes_on_the_results": {"notes": ["Aligned by the mean electrostatic potential, HSE06's valence-band top lies 0.22 eV below r²SCAN+rVV10's, and its conduction-band bottom 0.18 eV above r²SCAN+rVV10's, whose gap is 1.21 eV with the supercell's settings. These values leave out spin–orbit coupling, which narrows the ground state's gap by 0.26 eV. Unless it is said below, a deep level stays put while those edges move, so its depth changes by that edge's shift.", "At a charge of +1, with three unpaired electrons and 85% of the atoms' spin on one Cr, it has 4 Te at 2.68 Å, where Cd had 4 Te at 2.82 Å. At a charge of 0, with four unpaired electrons and 92% of the atoms' spin on one Cr, it has 4 Te at 2.71 to 2.74 Å, where Cd had 4 Te at 2.82 Å. At a charge of −1, with five unpaired electrons and 93% of the atoms' spin on one Cr, it has 4 Te at 2.71 to 2.74 Å, where Cd had 4 Te at 2.82 Å.", "At a charge of +1 the defect can capture an electron from the conduction-band bottom, which frees 1.27 eV. The atoms then move, by 3.3 amu^½ Å in mass-weighted distance, and give 0.16 eV to phonons, so the emission peaks at 1.11 eV. Of that relaxation, 0.05 eV is the correction for the cell's size, mostly for the ions' polarisation beyond it. The motion and its forces are only those within the cell. By the forces that set off that motion, the phonons' mean energy is 15 meV, and so the Huang–Rhys factor is 10. That makes the band 0.12 eV wide at half its height in the cold, and 0.22 eV at 300 K. The two states' parabolas cross 1.9 eV up, which is the classical barrier to capture without light. Any error in HSE06's gap passes into these energies. Stiff modes rule the phonons' mean energy, so the Huang–Rhys factor is a lower bound. This isn't the light of a transition within Cr's own d or f shells, which wasn't calculated. In our tests in GaN, this method's emission peaks were 0.15 to 0.9 eV too low.", "These numbers aren't settled, and are only for information. With the Fermi level at the valence-band top, the formation energy came out at 7.91 eV at a charge of −2.", "With the Fermi level at the valence-band top, the formation energy is 3.56 eV at a charge of +4. By these runs that charge is never stable, and in a larger cell the defect may not keep it.", "Places off the site weren't searched at a charge of +4, and so small an ion may lie lower at one. Only the nearest neighbours are listed, so longer bonds may be left out.", "Another form of this crystal is 3 meV per atom lower, so this one may be unstable to a distortion that this supercell can't hold."]}, "run_times": {"this_property": ["Our DFT code, r²SCAN single point, 2 runs (4 atoms): 6 s (75 k-points) and 7 s (320 k-points) on 4 vCPUs (AMD EPYC).", "Our DFT code, r²SCAN single point with band energies, 3 runs (4 atoms): from 6 s (75 k-points, bands at 3 k-points) to 10 s (75 k-points, bands at 60 k-points) on 4 vCPUs, summing to 22 s.", "Our DFT code, HSE06 single point (4 atoms, 144 k-points): 20 s on 16 vCPUs (AMD EPYC).", "Our DFT code, r²SCAN DFPT Γ-point phonons, permittivity and Born charges with their ground state (4 atoms, 196 k-points, 600-point k-mesh for the density and further k-points of its own for the field's response): 91 s on 4 vCPUs (AMD EPYC).", "pydefect, finite-size charge corrections, 36 runs: 2 to 8 s each on 4 vCPUs, summing to 98 s.", "Its runs, timed or not, include those on the perfect crystal, and any on an element, but not those behind its hull of competing phases."]}}